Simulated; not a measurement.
{"formula": "Sr2IrCu3Ga4", "space_group": "P-4m2", "property": "Mössbauer parameters", "of": {"nucleus": "193Ir"}, "method": {"name": "r²SCAN", "program": "our DFT code", "known_error": "In our tests its isomer shifts missed 7 measured ones by 0.12 mm/s on average, of a range of 2.5, but none was in an alloy."}, "notes": ["The parameters are for atoms at rest. They are calculated with harder PAW data than usual. Velocities are for the γ ray of 73 keV. The splitting has the sign of eQVzz, for the ground level's tabulated quadrupole moment Q of +751 mb (Stone, IAEA, INDC(NDS)-0833, 2021).", "The isomer shift is against Ir metal, from the density at the nucleus by a straight line that is fitted to the measured shifts of 7 sites. So few sites make the known error itself unsure, and five of them are complex ions, which we calculated in salts of our own choice. We have compared this nucleus's splitting with measurement in only one oxide, where they agreed.", "Spin–orbit coupling is left out, which can move the gradients at and beside Ir. In our tests it moved some heavy elements' by next to nothing, and Bi's in Bi₂Se₃ by over half.", "In our repeats, our DFT code's and VASP's largest splittings of this nucleus differed by over a quarter in 8 of 34 crystals."], "values": {"sites": {"Ir": {"isomer_shift_mm_per_s": 0.5}}}, "structure": {"cell": {"a": 4.211, "c": 10.568}, "sites": [["Sr", "2g", 0, 0.5, 0.2501], ["Ir", "1a", 0, 0, 0], ["Cu", "1b", 0.5, 0.5, 0], ["Cu", "2g", 0, 0.5, 0.6302], ["Ga", "1c", 0.5, 0.5, 0.5], ["Ga", "1d", 0, 0, 0.5], ["Ga", "2g", 0, 0.5, 0.8761]], "relaxed_in": "r²SCAN", "starting_structure": "a calculated one from the Alexandria database"}, "ground_state": {"method": "r²SCAN", "program": "our DFT code", "energy_above_hull_meV_per_atom": 53, "magnetic_order": "none"}, "notes_on_the_results": {"notes": ["At Ir, a coarser mesh of k-points changes the quadrupole splitting by 0.08 mm/s.", "By Löwdin's projections, Ir's d orbitals hold 8.14 electrons, and dxy + dx²−y² − (dxz + dyz)/2 − dz² is −0.17, with z along the axis of Vzz. These counts move charge from anions to cations, so they compare only between sites with like neighbours, and to about 0.03 electron. A positive imbalance makes Vzz more positive, but uneven p orbitals, which aren't counted, often outweigh it."]}, "run_times": {"this_property": ["Our DFT code, r²SCAN single point with electric field gradients (10 atoms, 2,250 k-points, 800 eV cutoff): 2.4 min on 16 vCPUs (AMD EPYC).", "Our DFT code, r²SCAN single point with electric field gradients (10 atoms, 968 k-points, 800 eV cutoff): 3.9 min on 4 vCPUs (AMD EPYC).", "Our DFT code, r²SCAN single point (10 atoms, 486 k-points): 44 s on 4 vCPUs (AMD EPYC).", "Together these used 57 vCPU-minutes."]}}